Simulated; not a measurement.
{"material": "amorphous Al₆₉Si₂₃La₈ oxide", "family": "amorphous high-κ oxides", "design": {"base": "Al", "second": "La", "second_percent": 8, "third": "Si", "third_percent": 23, "fourth": null, "fourth_percent": 0, "nitrogen": 0}, "nominal_atomic_percent": {"Al": 26.39, "La": 3.06, "O": 61.76, "Si": 8.8}, "method": "One cell of this glass, which learned potentials quenched from the melt and DFT then relaxed. One cell's values scatter about the glass's. Springs kept the hot anions from pairing. So fast a quench leaves more disorder than a real glass has, and the composition may really crystallise or unmix. VASP then calculated the cells in r²SCAN+rVV10 at one k-point, without spin. A cell counts as relaxed if no force is over 0.15 eV/Å. A learned potential proposes how the ions follow a strain or a field, and directions in which it slides are pinned. That can leave one cell's modulus a fifth too high. The moduli are Voigt's averages, an upper bound. Neighbours are counted within 1.32 times the cation's usual distance to its three nearest anions, and their means are over the cations. The mean bond length averages each kind of bond's median. The formation energy is from the elements' crystals and molecules, whose runs had their own cutoff and k-meshes, with no correction. The electrons' responses are plain r²SCAN's. The spectrum is of independent electrons on a finer mesh, with the empty bands raised by HSE06's shift. Tauc's line is fitted where α is 30,000 to 200,000 per cm, and no gap is given where it ends well below the cells' lowest transitions. The index is at 633 nm, from ε∞ in a finite field, with that spectrum's dispersion.", "check_against_measurements": {"summary": "Against measurements on dense films and bulk glasses of oxides and oxynitrides, this method's mean error, and its root-mean-square error in a change, were: density 1% low and 5% (45 cases); Young's modulus 18% low and 21% (29 cases); index 1% high and 3% (34 cases); dielectric constant κ 3% low and 37% (76 cases); Tauc gap 13% low and 23% (31 cases, and 1 with no value). Over amorphous materials of all sorts, they were 1% high and 2% for 50 bond lengths, and 1% high and 13% for 53 coordination numbers. No formation energy or thermal conductivity was compared.", "properties": {"density": {"bar": "met", "least_change_taken_as_resolved": "12%"}, "Young's modulus": {"bar": "missed, with an error in a change of 21% (23% among films), against a bar of 11% and 64% for predicting no change", "least_change_taken_as_resolved": "26%"}, "refractive index": {"bar": "missed, with an error in a change of 4.1% among films, against a bar of 3.5% and 19% for predicting no change", "least_change_taken_as_resolved": "7%"}, "dielectric constant κ": {"bar": "missed, with an error in a change of 37% (45% among films), against a bar of 15% and 90% for predicting no change", "least_change_taken_as_resolved": "57%"}, "Tauc gap": {"bar": "missed, with an error in a change of 23%, against a bar of 9% and 39% for predicting no change", "least_change_taken_as_resolved": "26%"}, "mean bond length": {"bar": "missed, with an error in a change of 2.7% among films, against a bar of 2% and 22% for predicting no change", "least_change_taken_as_resolved": "4%"}, "mean coordination number": {"bar": "missed, with an error in a change of 13% (15% among films), against a bar of 10% and 69% for predicting no change", "least_change_taken_as_resolved": "17%"}}}, "atoms_in_the_cell": {"Al": 27, "La": 3, "O": 63, "Si": 9}, "density_g_per_cm3": 3.14, "youngs_modulus_gpa": 102.511, "mean_coordination": 4.564, "mean_bond_length_angstrom": 1.845, "formation_energy_ev_per_atom": -3.174, "static_dielectric_constant": 7.872, "refractive_index": 1.638, "tauc_gap_ev": 6.313, "bulk_modulus_gpa": 90.527, "shear_modulus_gpa": 39.088, "electronic_dielectric_constant": 2.65, "hse06_gap_between_levels_at_gamma_ev": 5.46, "failures": [], "structure_from_the_learned_potential": {"cubic_cell_side_angstrom": 10.86, "positions_angstrom": {"Al": [[3.097, 6.981, 9.223], [9.713, 4.709, 3.138], [9.707, 10.189, 1.135], [8.167, 6.302, 9.287], [2.386, 8.966, 5.064], [10.42, 1.485, 10.35], [0.114, 1.872, 2.507], [1.842, 0.331, 1.138], [0.629, 8.306, 2.039], [4.725, 7.775, 5.016], [8.739, 1.137, 4.373], [3.928, 0.135, 7.004], [5.789, 7.625, 2.565], [8.946, 4.326, 0.175], [0.721, 0.323, 5.104], [6.936, 3.527, 8.509], [6.304, 1.483, 3.46], [1.832, 4.163, 3.393], [3.891, 8.668, 0.784], [9.516, 5.398, 6.322], [3.574, 10.403, 3.23], [8.531, 7.368, 0.843], [10.153, 8.616, 6.246], [2.553, 6.13, 6.779], [9.792, 2.169, 7.063], [2.046, 2.765, 6.658], [7.4, 0.69, 7.188]], "La": [[0.619, 4.806, 8.93], [6.759, 4.835, 3.615], [6.244, 8.861, 8.681]], "O": [[2.989, 7.303, 5.607], [0.162, 3.544, 3.067], [7.96, 10.162, 1.277], [3.921, 8.394, 9.879], [1.883, 2.621, 8.486], [9.956, 1.234, 1.22], [9.977, 10.421, 10.27], [1.786, 1.722, 2.122], [7.397, 0.028, 4.017], [10.225, 3.266, 10.376], [7.931, 10.622, 8.595], [1.319, 0.941, 10.394], [9.073, 6.217, 7.786], [9.948, 9.171, 7.869], [1.665, 6.825, 8.187], [7.877, 7.926, 10.129], [7.799, 2.441, 3.753], [2.046, 7.639, 1.202], [7.282, 6.86, 2.001], [3.644, 1.795, 6.247], [0.659, 1.752, 6.168], [10.386, 0.852, 3.855], [10.567, 6.887, 5.718], [3.767, 1.405, 10.043], [3.897, 9.538, 6.119], [4.578, 0.796, 3.967], [7.86, 2.373, 7.576], [4.019, 6.1, 7.934], [8.942, 0.895, 6.088], [2.59, 0.127, 8.113], [3.769, 8.748, 3.697], [6.001, 1.021, 1.821], [6.101, 4.479, 7.243], [2.715, 5.766, 10.454], [10.159, 3.904, 7.067], [7.824, 4.505, 9.663], [5.757, 7.143, 6.39], [1.436, 5.415, 4.556], [8.792, 8.925, 5.187], [2.181, 10.703, 4.255], [10.139, 1.134, 8.522], [8.88, 4.96, 4.717], [5.57, 9.143, 1.482], [3.285, 10.247, 1.448], [9.816, 8.38, 1.469], [10.476, 6.284, 2.952], [5.364, 2.974, 4.249], [0.733, 9.554, 5.834], [5.197, 6.431, 3.814], [5.908, 10.75, 10.401], [6.722, 10.109, 6.349], [9.412, 6.031, 10.749], [2.623, 5.003, 2.113], [2.668, 3.008, 4.413], [6.268, 8.585, 4.179], [5.395, 0.582, 8.011], [4.381, 6.987, 1.35], [1.104, 8.09, 3.773], [6.413, 6.538, 8.775], [0.629, 10.048, 1.679], [2.074, 4.482, 6.891], [8.573, 4.308, 1.884], [6.055, 2.551, 9.643]], "Si": [[9.527, 10.413, 8.737], [0.497, 6.662, 4.261], [5.297, 1.183, 9.581], [2.386, 1.269, 9.198], [5.605, 5.982, 7.498], [7.322, 9.517, 4.95], [6.439, 10.523, 1.104], [4.019, 2.193, 4.674], [2.93, 6.216, 1.149]]}}, "structure_relaxed_by_dft": {"cubic_cell_side_angstrom": 10.835, "positions_angstrom": {"Al": [[3.082, 6.996, 9.191], [9.69, 4.719, 3.118], [9.687, 10.165, 1.144], [8.142, 6.3, 9.247], [2.363, 8.943, 5.036], [10.394, 1.477, 10.326], [0.102, 1.869, 2.507], [1.836, 0.34, 1.141], [0.617, 8.272, 2.041], [4.702, 7.792, 5.032], [8.733, 1.133, 4.37], [3.917, 0.106, 6.991], [5.766, 7.611, 2.581], [8.931, 4.319, 0.152], [0.716, 0.317, 5.106], [6.921, 3.526, 8.464], [6.3, 1.474, 3.466], [1.829, 4.113, 3.361], [3.876, 8.651, 0.797], [9.494, 5.396, 6.303], [3.568, 10.371, 3.219], [8.505, 7.355, 0.833], [10.136, 8.562, 6.248], [2.525, 6.127, 6.76], [9.761, 2.175, 7.054], [2.036, 2.772, 6.621], [7.385, 0.686, 7.171]], "La": [[0.667, 4.795, 8.942], [6.729, 4.813, 3.581], [6.236, 8.841, 8.663]], "O": [[2.963, 7.293, 5.589], [0.143, 3.533, 3.07], [7.943, 10.143, 1.28], [3.914, 8.391, 9.864], [1.884, 2.602, 8.451], [9.933, 1.232, 1.219], [9.956, 10.395, 10.256], [1.781, 1.742, 2.121], [7.391, 0.025, 4.016], [10.215, 3.257, 10.352], [7.911, 10.617, 8.588], [1.316, 0.938, 10.375], [8.967, 6.269, 7.699], [9.921, 9.133, 7.864], [1.644, 6.834, 8.166], [7.873, 7.921, 10.095], [7.796, 2.436, 3.743], [2.041, 7.612, 1.208], [7.259, 6.858, 1.991], [3.631, 1.767, 6.251], [0.648, 1.756, 6.151], [10.372, 0.834, 3.845], [10.588, 6.848, 5.707], [3.76, 1.407, 10.015], [3.901, 9.502, 6.075], [4.578, 0.774, 3.965], [7.835, 2.374, 7.526], [3.989, 6.099, 7.905], [8.938, 0.872, 6.081], [2.583, 0.086, 8.104], [3.758, 8.715, 3.668], [5.987, 1.036, 1.82], [6.065, 4.481, 7.22], [2.723, 5.763, 10.41], [10.125, 3.912, 7.074], [7.828, 4.498, 9.606], [5.739, 7.186, 6.421], [1.476, 5.387, 4.511], [8.774, 8.865, 5.181], [2.179, 10.687, 4.25], [10.119, 1.134, 8.504], [8.866, 4.974, 4.693], [5.549, 9.13, 1.498], [3.277, 10.237, 1.443], [9.789, 8.359, 1.462], [10.494, 6.275, 2.921], [5.354, 2.952, 4.263], [0.727, 9.527, 5.83], [5.192, 6.414, 3.846], [5.893, 10.724, 10.384], [6.711, 10.081, 6.343], [9.397, 6.025, 10.702], [2.611, 4.939, 2.061], [2.658, 2.995, 4.434], [6.241, 8.574, 4.17], [5.38, 0.565, 7.996], [4.378, 6.965, 1.363], [1.116, 8.081, 3.768], [6.366, 6.511, 8.803], [0.635, 10.02, 1.678], [2.05, 4.483, 6.879], [8.558, 4.316, 1.858], [6.064, 2.545, 9.617]], "Si": [[9.507, 10.385, 8.724], [0.537, 6.637, 4.246], [5.293, 1.181, 9.558], [2.376, 1.25, 9.173], [5.58, 5.988, 7.496], [7.31, 9.482, 4.944], [6.419, 10.503, 1.112], [4.006, 2.164, 4.68], [2.933, 6.189, 1.143]]}}, "run_times": ["melt and quench on the learned potential PET-MAD-S 1.6 (with VASP's single points, to correct its pressure), 6 runs (102 atoms): 4,960 to 9,376 s each on 4 vCPUs (AMD EPYC).", "r²SCAN+rVV10 relaxation in VASP, 6 runs (102 atoms): 404 to 854 s each on 16 vCPUs (AMD EPYC).", "r²SCAN response to a field in VASP, 4 runs (102 atoms): 958 to 2,828 s each on 16 vCPUs (AMD EPYC, Intel Xeon).", "r²SCAN+rVV10 force constants in VASP, 4 runs (102 atoms): 523 to 2,156 s each on 16 vCPUs (AMD EPYC, Intel Xeon).", "r²SCAN+rVV10 elastic constants in VASP, 6 runs (102 atoms): 839 to 1,062 s each on 16 vCPUs (AMD EPYC, Intel Xeon).", "HSE06 levels in VASP, 4 runs (102 atoms): 109 to 216 s each on 16 vCPUs (AMD EPYC, Intel Xeon).", "r²SCAN optical spectrum in VASP, 4 runs (102 atoms): 351 to 837 s each on 16 vCPUs (AMD EPYC, Intel Xeon).", "r²SCAN response to a field in VASP (again, by damped steps, as the Born charges had missed their sum rule) (102 atoms): 1,314 s on 16 vCPUs (AMD EPYC)."]}